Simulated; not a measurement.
{"formula": "BiCoSeO6", "space_group": "P-31c", "property": "band gap", "method": {"name": "HSE06, without phonons or spin–orbit coupling, but for the values that name the coupling", "program": "dft", "known_error": "In our tests on eight compounds of Cr, Fe, Co or Ni without moments, HSE06's gap was always wider than the measured one, by 0.5 to 2.3 eV, about as much as it lay above plain r²SCAN's."}, "notes": ["If this gap lies between the filled and the empty d levels of Co, HSE06 may overstate it, since in pyrite it sets such levels over 1 eV farther apart than GW does (Zhang and Jiang, 2021, Front. Chem. 9, 747972).", "The change that spin–orbit coupling makes to the gap is from HSE06 made self-consistent with it."], "structure": {"cell": {"a": 4.902, "c": 10.017}, "sites": [["Bi", "2b", 0, 0, 0], ["Co", "2c", "1/3", "2/3", 0.25], ["Se", "2d", "2/3", "1/3", 0.25], ["O", "12i", 0.0131, 0.3821, 0.6477]], "relaxed_in": "r²SCAN+U (U = 2.3 eV on Co)", "starting_structure": "a guess, made by putting other elements into another crystal's structure, and relaxing or resizing it with learned potentials"}, "values": {"band_gap_eV": 3.05, "gap_type": "indirect", "valence_top_at": "Γ", "conduction_bottom_at": "M", "least_direct_gap_eV": 3.21, "least_direct_gap_at": "M", "band_gap_with_spin_orbit_eV": 2.8, "least_direct_gap_with_spin_orbit_eV": 2.97}, "ground_state": {"method": "r²SCAN+U", "program": "dft", "energy_above_hull_meV_per_atom": 38, "band_gap_eV": 2.2, "band_gap_with_spin_orbit_eV": 2.01, "magnetic_order": "none"}, "run_times": {"this_property": ["HSE06 single point with band energies, 2 runs (18 atoms, 48 k-points): 26 s (bands at 2 k-points) and 31 s (bands at 1 k-point) on 16 vCPUs (AMD EPYC).", "r²SCAN single point, 2 runs (18 atoms): 8 s (48 k-points) and 18 s (256 k-points) on 4 vCPUs (AMD EPYC).", "r²SCAN single point with band energies, 3 runs (18 atoms, 48 k-points): from 13 s (bands at 32 k-points) to 19 s (bands at 53 k-points) on 4 vCPUs (AMD EPYC), summing to 45 s.", "r²SCAN+SOC single point with band energies (18 atoms, 32 k-points, with a search for the band edges over many further k-points): 15 s on 16 vCPUs (AMD EPYC).", "HSE06+SOC single point (18 atoms, 48 k-points): 5.1 min on 16 vCPUs (Intel Xeon).", "Together these used 1.8 vCPU-hours.", "Of these, the runs added for a hybrid functional (methods run: HSE06) used 8.3 vCPU-minutes.", "Of these, the runs added for HSE06 with spin–orbit coupling (methods run: r²SCAN, HSE06, r²SCAN+SOC, HSE06+SOC) used 97 vCPU-minutes.", "A calculation may also rest on runs that weren't added for it."]}}